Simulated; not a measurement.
{"formula": "Ca6Ge2NF", "space_group": "Fm-3m", "property": "Seebeck coefficient against doping and temperature", "of": {"carriers": "holes"}, "method": {"name": "Boltzmann equation at a constant relaxation time, on r²SCAN's bands with spin–orbit coupling", "program": "The DFT code and BoltzTraP2 26.3.1", "known_error": "In our tests on 18 doped crystals with gaps under 1 eV in r²SCAN, it missed 76 measured coefficients by 24 μV/K in the median, and nine in ten by under 100."}, "notes": ["BoltzTraP2 interpolated the bands from 80 k-points that symmetry leaves distinct, and misses further points near the edges by about 3 meV.", "Each mass is that of one parabolic band with as many holes and the same conductivity or Seebeck coefficient. Those are of the holes alone, and count the undoped crystal's own among them.", "While one sign of carrier conducts, the coefficient depends on how the relaxation time changes with energy, and not on its length. The second set of values has scattering in proportion to the density of states, which in doped crystals missed measurements by more, nearly always falling short, and sometimes had the wrong sign.", "Doping only moves the Fermi level in the static crystal's bands, which is crude at 10²¹ per cm³. Phonon drag and polarons are left out, and whether the crystal can be so doped or so heated isn't calculated."], "caution": "Some of these results are doubtful; see the notes after them.", "structure": {"cell": {"a": 9.545}, "sites": [["Ca", "24e", 0.2424, 0, 0], ["Ge", "8c", 0.25, 0.25, 0.25], ["N", "4a", 0, 0, 0], ["F", "4b", 0.5, 0.5, 0.5]], "relaxed_in": "r²SCAN", "starting_structure": "a calculated one from the Alexandria database"}, "values": {"net_doping_per_cm3": [1e+18, 1e+19, 1e+20, 1e+21], "seebeck_coefficient_microvolt_per_K": {"300 K": [344, 171, 74, 26], "600 K": [354, 284, 137, 53], "900 K": [88, 292, 190, 82]}, "seebeck_coefficient_with_scattering_by_density_of_states_microvolt_per_K": {"300 K": [268, 97, 24, -5], "600 K": [279, 186, 54, -8], "900 K": [50, 192, 91, -4]}, "conductivity_over_relaxation_time_1e18_per_ohm_m_s": {"300 K": [0.17, 1.5, 12, 70], "600 K": [0.17, 1.3, 11, 67], "900 K": [0.68, 1.3, 9.8, 62]}, "undoped_seebeck_coefficient_microvolt_per_K": {"300 K": -15, "600 K": 17, "900 K": 32}, "undoped_seebeck_coefficient_with_scattering_by_density_of_states_microvolt_per_K": {"300 K": 64, "600 K": 25, "900 K": 10}, "undoped_conductivity_over_relaxation_time_1e18_per_ohm_m_s": {"300 K": 0.00078, "600 K": 0.1, "900 K": 0.67}, "undoped_carriers_of_each_sign_per_cm3": {"300 K": 2200000000000000.0, "600 K": 3.8e+17, "900 K": 3.1e+18}, "fermi_level_below_the_valence_band_top_eV": {"300 K": [-0.04, 0.04, 0.18, 0.48], "600 K": [-0.14, -0.02, 0.15, 0.46], "900 K": [-0.18, -0.1, 0.11, 0.43]}, "conductivity_mass_in_electron_masses": {"300 K": [0.17, 0.19, 0.24, 0.4], "600 K": [0.21, 0.22, 0.26, 0.42], "900 K": [0.25, 0.26, 0.29, 0.46]}, "seebeck_mass_in_electron_masses": {"300 K": [0.31, 0.35, 0.55, 0.86], "600 K": [0.43, 0.45, 0.58, 0.9], "900 K": [0.55, 0.56, 0.64, 0.95]}, "highest_power_factor_over_relaxation_time_1e10_W_per_m_K2_s": {"300 K": 6.4, "600 K": 22, "900 K": 43}, "doping_at_that_power_factor_per_cm3": {"300 K": 1e+20, "600 K": 3e+20, "900 K": 5e+20}, "seebeck_coefficient_at_that_power_factor_microvolt_per_K": {"300 K": 75, "600 K": 91, "900 K": 110}, "with_a_coefficient_of_at_least_100_microvolt_per_K": {"highest_power_factor_over_relaxation_time_1e10_W_per_m_K2_s": {"300 K": 5.8, "600 K": 22}, "doping_at_that_power_factor_per_cm3": {"300 K": 4e+19, "600 K": 2e+20}, "seebeck_coefficient_at_that_power_factor_microvolt_per_K": {"300 K": 101, "600 K": 101}}, "gap_of_these_bands_eV": 0.4}, "ground_state": {"method": "r²SCAN", "program": "dft", "energy_above_hull_meV_per_atom": 0, "magnetic_order": "none"}, "notes_on_the_results": {"notes": ["The undoped crystal's own electrons and holes change the coefficient by 10 μV/K or more up to 10¹⁸ per cm³ at 600 K and up to 10¹⁹ at 900 K, and the second set's often at heavier doping and lower temperature too. Those values hang on the gap, and on giving electrons and holes the same relaxation time. r²SCAN usually makes a gap too narrow. HSE06 gives these bands a gap of 0.66 eV.", "The bands have a gap of 0.40 eV, against a gap of 0.44 eV without spin–orbit coupling.", "Within 0.3 eV of their top, the valence bands have maxima at Γ (one valley, shared by 2 bands) and at Γ (one valley, 0.14 eV lower).", "The undoped values hang on the gap, and the coefficient above all on the assumption that electrons and holes have the same relaxation time. At 300 K the two sets disagree even in its sign, so the bands alone don't settle it. At 300 K they hold only for a perfect crystal, since a real one's defects can outnumber so few carriers.", "The highest power factor is sought among the dopings of 10¹⁷ to 10²¹ per cm³ that give the coefficient the carriers' own sign, and leave the Fermi level within 0.5 eV of the gap. At 300 and 600 K its coefficient is under 100 μV/K in size, so the carriers' own conduction of heat would leave a poor thermoelectric.", "The remaining notes are on the crystal's structure and ground state.", "In r²SCAN, a gap as narrow as this crystal's is often half the real one, or less."]}, "run_times": {"this_property": ["r²SCAN+SOC single point with band energies, 4 runs (10 atoms, 5×5×5 k-mesh): from 10 s (bands at 16 k-points) to 16 s (bands at 38 k-points) on 16 vCPUs (AMD EPYC), summing to 48 s.", "BoltzTraP2, band interpolation and Boltzmann transport (10 atoms, 8 bands, 80 irreducible k-points): 6 s on 4 vCPUs (Intel Xeon).", "BoltzTraP2, band interpolation and search for valleys (10 atoms, 8 bands, 80 irreducible k-points): 8 s on 4 vCPUs (Intel Xeon).", "Together these used 14 vCPU-minutes."]}}